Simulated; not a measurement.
{"formula": "MoNi14Ga", "space_group": "P4/mmm", "property": "Bader charges", "method": {"name": "r²SCAN, with Bader's analysis of the density", "program": "our DFT code", "known_error": "In our tests on over 100 crystals, our DFT code's and VASP's mean charges of an element differed by 0.01 e in the median, and by about 0.3 e at most, in perchlorates, where our DFT code's match a calculation with all the electrons."}, "notes": ["Sites are numbered by element in the order of the structure's list, and are given only where an element's atoms differ by 0.05 e or more.", "A Bader charge is not an oxidation state: in a salt it's usually smaller, and in an alloy it also counts how the atoms share the space.", "Our own script averages the atoms' charges, and gives any maximum of the density on a bond between two like atoms of a non-metal or metalloid to those atoms.", "Electrons between the atoms, as in an electride, count as an atom's unless the density has a maximum there.", "The remaining notes are on the crystal's structure and ground state.", "r²SCAN can give a metal moments that are too large, or that the real one lacks, and can choose the wrong order."], "caution": "The crystal's structure or ground state is in some doubt; see the notes after the results.", "structure": {"cell": {"a": 4.991, "c": 7.019}, "sites": [["Mo", "1a", 0, 0, 0], ["Ni", "1b", 0, 0, 0.5], ["Ni", "1d", 0.5, 0.5, 0.5], ["Ni", "2e", 0, 0.5, 0.5], ["Ni", "2f", 0, 0.5, 0], ["Ni", "8r", 0.2503, 0.2503, 0.2552], ["Ga", "1c", 0.5, 0.5, 0]], "relaxed_in": "r²SCAN", "starting_structure": "a calculated one from the Alexandria database"}, "values": {"mean_charges_e": {"Mo": 0.74, "Ni": -0.09, "Ga": 0.5}, "charges_of_unlike_sites_e": {"Ni1": 0.08, "Ni2": -0.04, "Ni3": -0.01, "Ni4": -0.2, "Ni5": -0.11}, "mean_basin_volumes_Å3": {"Mo": 12.7, "Ni": 10.8, "Ga": 10.8}}, "ground_state": {"method": "r²SCAN", "program": "our DFT code", "energy_above_hull_meV_per_atom": 39, "magnetic_order": "ferromagnetic", "kind_of_order_is_decided_in_this_method": false}, "notes_on_the_results": {"notes": ["The remaining notes are on the crystal's structure and ground state.", "The magnetic order is undecided, since the lowest states are too close to rank with confidence."]}, "run_times": {"this_property": ["Our DFT code, r²SCAN single point with Bader charges (16 atoms, 1,176 k-points, spin-polarised): 2.6 min on 16 vCPUs (Intel Xeon)."]}}